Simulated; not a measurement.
{"formula": "BaSrCdBiSb", "space_group": "Cmc2_1", "property": "orbital make-up of the electronic states", "method": {"name": "r²SCAN+rVV10, with Löwdin's projections of the states", "program": "our DFT code", "known_error": "In our tests on 61 crystals, our DFT code and VASP agreed within 0.05 eV on a centre and 1 point on a share nine times in ten, but another choice of orbitals often changes a share by 10 to 60% of itself, and typically moves a centre by 0.1 eV, or by 0.3 for an early metal's d and 0.7 for a metal's p."}, "notes": ["Our DFT code projects the states on free atoms' orbitals, made orthogonal by Löwdin's method, and our own script averages over energy, so counts and shares are approximate.", "A shell's centre is the mean energy of the middle 80% of its filled states, over all its element's atoms, and its marks are the means around their 10% and 90% points. Its count includes its share of the bonds, so a formally empty shell has one too.", "In our tests against measurement (in arXiv:1505.05245 and arXiv:2007.11150), r²SCAN put the d states of Zn and Cd 1.6 to 3.2 eV too high.", "Energies are from the valence-band top, and states are counted down to −17 eV. A shell may have gaps between its marks, so its centre is a mean and needn't be a level. Weight in a distant band can pull a mark far out, and the centre too.", "The shares of the highest filled and the lowest empty state are means over any states that are degenerate with them. Those within 0.3 eV can differ, since a flatter band nearby can outweigh that state.", "The rest of the states lies in shells that aren't named, such as most elements' outer s, or in no orbital, as between the atoms. At the lowest empty state it is so large that the named shells are a poor description. Most metals' empty p shells aren't projected on, so their neighbours' counts and shares take in part of that weight.", "The empty d shells of Ba and Sr are projected on for the shares, and not for the counts.", "The d shells of Ba and Sr are wide enough to take in part of the neighbours' states, so their weight in the filled states can be too high.", "These states are calculated without spin–orbit coupling, which would split Ba 5p, Bi 6p and Sb 5p, and could mix or swap the make-up of the band edges.", "The remaining notes are on the crystal's structure and ground state.", "The ground state's two gaps alone don't show whether spin–orbit coupling has inverted the bands.", "Without spin–orbit coupling, the gap in r²SCAN+rVV10 of a compound of Pb, Bi or Po can be far wider than the real one, as it is in PbTe and Bi₂Te₃.", "With spin–orbit coupling a gap in r²SCAN+rVV10 is usually too narrow, unless the bands are inverted, so it needn't be nearer the real one than the gap without."], "structure": {"cell": {"a": 4.858, "b": 17.689, "c": 8.546}, "sites": [["Ba", "4a", 0, 0.0352, 0], ["Sr", "4a", 0, 0.2097, 0.3501], ["Cd", "4a", 0, 0.4073, 0.1551], ["Bi", "4a", 0, 0.4291, 0.7943], ["Sb", "4a", 0, 0.1752, 0.728]], "relaxed_in": "r²SCAN+rVV10", "starting_structure": "a calculated one from the Open Quantum Materials Database"}, "values": {"filled_shells": {"Ba 5p": {"electrons_per_atom": 6.0, "centre_eV": -13.54, "lower_mark_eV": -13.7, "upper_mark_eV": -13.1}, "Cd 4d": {"electrons_per_atom": 10.0, "centre_eV": -8.89, "lower_mark_eV": -9.3, "upper_mark_eV": -8.5}, "Bi 6s": {"electrons_per_atom": 1.8, "centre_eV": -10.14, "lower_mark_eV": -10.7, "upper_mark_eV": -8.5}, "Bi 6p": {"electrons_per_atom": 4.8, "centre_eV": -1.42, "lower_mark_eV": -3.2, "upper_mark_eV": -0.6}, "Sb 5s": {"electrons_per_atom": 1.8, "centre_eV": -8.7, "lower_mark_eV": -9.5, "upper_mark_eV": -6.7}, "Sb 5p": {"electrons_per_atom": 4.8, "centre_eV": -1.65, "lower_mark_eV": -3.5, "upper_mark_eV": -0.7}}, "shares_within_0.3_eV_of_the_valence_band_top_percent": {"Bi 6p": 52, "Sb 5p": 27, "Sr 4d": 9, "Ba 5d": 8, "Cd 4d": 1, "the rest": 4}, "shares_within_0.3_eV_of_the_conduction_band_bottom_percent": {"Ba 5d": 18, "Bi 6p": 16, "Sb 5s": 10, "Sr 4d": 8, "Sb 5p": 7, "Bi 6s": 4, "the rest": 36}, "shares_of_the_highest_filled_state_percent": {"Sb 5p": 45, "Bi 6p": 36, "Ba 5d": 8, "Sr 4d": 6, "Cd 4d": 1, "the rest": 3}, "shares_of_the_lowest_empty_state_percent": {"Bi 6p": 17, "Sb 5s": 15, "Ba 5d": 10, "Bi 6s": 7, "Sr 4d": 5, "Sb 5p": 1, "the rest": 45}}, "ground_state": {"method": "r²SCAN+rVV10", "program": "our DFT code", "energy_above_hull_meV_per_atom": 50, "magnetic_order": "none"}, "notes_on_the_results": {"notes": ["The highest energy at which Ba 5p holds most of the states is −13.32 eV, and the next band begins 2.80 eV above that."]}, "run_times": {"this_property": ["Our DFT code, r²SCAN+rVV10 single point with density of states, 2 runs (10 atoms, 144 k-points, 1,008-point k-mesh for the density of states): 2.1 to 2.9 min each on 16 vCPUs (Intel Xeon).", "Of these, the runs added for the analysis of the shells (methods run: r²SCAN+rVV10) used 34 vCPU-minutes.", "Of these, the runs added for the analysis of the band edges (methods run: r²SCAN+rVV10) used 46 vCPU-minutes.", "A calculation may also rest on runs that weren't added for it."]}}